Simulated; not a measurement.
{"formula": "Co4Ir3", "space_group": "I4/mmm", "property": "plasma frequency and Fermi velocity", "method": {"name": "r²SCAN", "program": "The DFT code and BoltzTraP2 26.3.1", "known_error": "In our tests on 28 metals, its plasma frequencies missed the measured ones by 13% in the median and were mostly too high, most of all in the magnets Fe and FeSn, at 1.7 and 2.6 times the measured."}, "notes": ["BoltzTraP2 interpolated the bands from 765 irreducible k-points. The sums over the Fermi surface are at 300 K, without spin–orbit coupling. The plasma frequency is Drude's, unscreened. All electrons are taken to have one mean free path λ, which isn't calculated. Correlations that make electrons heavier are left out.", "These are the figures of the magnetic order that is given, and can change much with that order.", "The remaining notes are on the crystal's structure and ground state.", "r²SCAN puts the magnetic metals Cr, Fe and Co too low in energy beside many of their compounds, so one that has been made can seem unstable, most of all where that element is among its competing phases.", "The magnetic orders were compared without spin–orbit coupling, which is strong on Ir, and can change which is lowest.", "r²SCAN can give a metal moments that are too large, or that the real one lacks, and can choose the wrong order."], "values": {"plasma_frequency_eV": 5.35, "rms_fermi_velocity_1e5_m_per_s": 3.75, "resistivity_times_mean_free_path_1e-16_ohm_m2": 7.17, "lowest_plasma_frequency_eV": 2.95, "highest_plasma_frequency_eV": 6.21, "resistivity_times_mean_free_path_along_best_axis_1e-16_ohm_m2": 5.26, "resistivity_times_mean_free_path_along_worst_axis_1e-16_ohm_m2": 26.2}, "structure": {"cell": {"a": 2.758, "c": 23.061}, "sites": [["Co", "4e", 0, 0, 0.1347], ["Co", "4e", 0, 0, 0.4264], ["Ir", "2a", 0, 0, 0], ["Ir", "4e", 0, 0, 0.2909]], "relaxed_in": "r²SCAN", "starting_structure": "a calculated one from the Alexandria database"}, "ground_state": {"method": "r²SCAN", "program": "dft", "energy_above_hull_meV_per_atom": 57, "magnetic_order": "antiferromagnetic"}, "notes_on_the_results": {"notes": ["The plasma frequency is 6.21 eV in the ab plane and 2.95 along c, with a root mean square of 5.35. On their own k-mesh, these sums have 0.97 states per eV and atom at the Fermi level.", "The resistivity times λ is 5.26 × 10⁻¹⁶ Ω m² in the ab plane and 26.2 along c, with a harmonic mean of 7.17."]}, "run_times": {"this_property": ["r²SCAN single point with band energies, 10 runs (14 atoms, 800 k-points, spin-polarised): from 27 s (bands at 66 k-points) to 64 s (bands at 320 k-points) on 16 vCPUs (AMD EPYC), summing to 7.2 min.", "BoltzTraP2, band interpolation and Boltzmann transport, 4 runs (14 atoms): from 7 s (44 bands, 135 irreducible k-points) to 19 s (44 bands, 765 irreducible k-points) on 4 vCPUs (AMD EPYC), summing to 48 s.", "Together these used 2.0 vCPU-hours."]}}